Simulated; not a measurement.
{"formula": "K2UGeS4", "space_group": "P2/m", "property": "band gap", "method": {"name": "HSE06, without phonons or spin–orbit coupling", "program": "dft", "known_error": "We have no test on such magnets, and in our tests on four magnetic dioxides of actinides HSE06 missed the measured gap by 0.3 eV on average."}, "notes": ["Whether the gap is direct is judged in the zone of the magnetic cell, which is twice as large as the crystal's primitive cell and folds its bands.", "Spin–orbit coupling, which is left out, splits a partly filled f shell, and may change this gap markedly.", "The remaining notes are on the crystal's structure and ground state.", "A partly filled 5f shell has several states in r²SCAN, and a calculation can end in one that is up to 0.1 eV per atom above the lowest, with another gap and another ranking of the magnetic orders.", "The ground state's moments on uranium are the spins alone, without the orbital moments that spin–orbit coupling brings. The real moments on uranium, and their order, may be quite different, or they may vanish.", "r²SCAN puts the filled 5f levels of uranium too high and the empty ones too low, so the real gap may be much wider than r²SCAN's.", "r²SCAN+rVV10 can choose the wrong magnetic order, or give one to a crystal that really has none."], "caution": "The crystal's structure or ground state is in some doubt; see the notes after the results.", "structure": {"cell": {"a": 6.977, "b": 4.07, "c": 7.505, "beta": 107.72}, "sites": [["K", "1a", 0, 0, 0], ["K", "1e", 0.5, 0.5, 0], ["U", "1f", 0, 0.5, 0.5], ["Ge", "1g", 0.5, 0, 0.5], ["S", "2m", 0.2321, 0, 0.702], ["S", "2n", 0.2581, 0.5, 0.3016]], "relaxed_in": "r²SCAN+rVV10", "starting_structure": "a calculated one from the Alexandria database"}, "values": {"band_gap_eV": 2.35, "gap_type": "indirect", "least_direct_gap_eV": 2.4, "band_gap_with_spin_orbit_eV": null}, "ground_state": {"method": "r²SCAN+rVV10", "program": "dft", "energy_above_hull_meV_per_atom": 66, "band_gap_eV": 0.68, "band_gap_with_spin_orbit_eV": 0.7, "magnetic_order": "antiferromagnetic", "kind_of_order_is_decided_in_this_method": false}, "notes_on_the_results": {"notes": ["HSE06 with spin–orbit coupling isn't set up here for magnets. The change that the coupling makes in r²SCAN+rVV10 would leave a gap of 2.37 eV, but what it does to this partly filled shell there needn't hold in HSE06.", "The remaining notes are on the crystal's structure and ground state.", "The magnetic order is undecided, since the lowest states are too close to rank with confidence.", "The gap depends on the order: in r²SCAN+rVV10 and on the same k-points, another state, with a net moment of 2.0 μB per formula unit, has a gap that is 0.05 eV narrower."]}, "run_times": {"this_property": ["HSE06 single point with band energies, 2 runs (16 atoms, 18 k-points, bands at 7 k-points, spin-polarised): 6.7 to 26 min each on 16 vCPUs (Intel Xeon).", "PBEsol+U single point, 2 runs (16 atoms, 8 k-points, spin-polarised): 19 s to 1.9 min each on 4 vCPUs (Intel Xeon).", "PBEsol+U search for the lowest filling of the orbitals (16 atoms, 8 k-points, spin-polarised, light settings): 6.6 min on 4 vCPUs (Intel Xeon).", "Together these used 9.4 vCPU-hours."]}}